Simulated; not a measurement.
{"formula": "Co3Ni", "space_group": "R-3m", "property": "relaxed structure and formation energy", "method": {"name": "r²SCAN", "program": "dft", "known_error": "On magnetic metals in our tests, it missed measured formation enthalpies by 0.08 eV per atom and volumes by 2% on average. Its competing phases and elements may have used any of our builds. Put on one zero, their energies agreed within 0.13 meV per atom in nine of ten, but about one magnetic run in fifty ended in another state."}, "notes": ["A learned potential took the relaxation's first steps, and DFT finished it. No distortion of lower symmetry was looked for, except any that an order of spins or orbitals brings, so the crystal may be unstable against one.", "The hull is built from a list of measured and predicted phases of these elements, in the same method. Most of those were relaxed by a learned potential and then loosely by DFT, which in a few left the potential's cell as it was.", "In our tests the cohesive energies of 22 transition metals missed by 0.4 eV per atom on average, and a compound carries its elements' errors in proportion.", "The states at the Fermi level are averaged over about 0.1 eV.", "A label such as Co1 counts that element's sites, in the structure's order.", "The formation energy is relative to ferromagnetic fcc Co (lower in r²SCAN than its usual form) and ferromagnetic fcc Ni.", "r²SCAN puts the magnetic metals Cr, Fe and Co too low in energy beside many of their compounds, so one that has been made can seem unstable, most of all where that element is among its competing phases. In our tests, the formation energies of CoSb, Co₂P, Zr₂Co, HfCo₂, FeGe, FeSi and Cr₃Si lay about 0.1 to 0.2 eV per atom above measured ones, but those of Pt's alloys with Cr or Fe (CrPt₃, FePt, FePt₃ and Fe₃Pt) lay about as far below.", "r²SCAN can give a metal moments that are too large, or that the real one lacks, and can choose the wrong order."], "caution": "Some of these results are doubtful; see the notes after them.", "structure": {"cell": {"a": 2.466, "c": 24.348}, "sites": [["Co", "3a", 0, 0, 0], ["Co", "6c", 0, 0, 0.2502], ["Ni", "3b", 0, 0, 0.5]], "relaxed_in": "r²SCAN", "before_relaxation": {"source": "a calculated one from the Alexandria database", "space_group": "R-3m", "cell": {"a": 2.481, "c": 24.497}, "sites": [["Co", "3a", 0, 0, 0], ["Co", "6c", 0, 0, 0.2503], ["Ni", "3b", 0, 0, 0.5]]}}, "values": {"formation_energy_eV_per_atom": 0.014, "energy_above_hull_meV_per_atom": 36, "cohesive_energy_eV_per_atom": 4.69, "band_gap_eV": 0.0, "states_at_fermi_level_per_eV_per_atom": 0.81, "unenhanced_sommerfeld_coefficient_mJ_per_K2_per_mol_of_atoms": 1.9, "density_g_per_cm3": 9.15, "volume_Å3_per_atom": 10.69, "magnetic_order": "ferromagnetic", "kind_of_order_is_decided_in_this_method": true, "net_moment_μB_per_formula_unit": 6.21, "dimensions_of_bonding": 3, "is_polar": false, "nearest_neighbours_Å": {"Co–Co": 2.47, "Ni–Ni": 2.47}, "neighbours": {"Co1": "12 Co at 2.47 Å [cuboctahedron]", "Co2": "9 Co at 2.47 Å and 3 Ni at 2.48 Å [cuboctahedron]", "Ni": "6 Ni at 2.47 Å and 6 Co at 2.48 Å [cuboctahedron]"}, "lowest_mixture_of_other_formulas": [{"formula": "CoNi", "space_group": "Pmma", "share_of_atoms": 0.5, "formation_energy_eV_per_atom": -0.024, "structure_is_from": "our own calculations"}, {"formula": "Co", "share_of_atoms": 0.5}], "energy_above_that_mixture_meV_per_atom": 26}, "notes_on_the_results": {"notes": ["The crystal lies 36 meV per atom above another structure of this formula, one from the Materials Project in space group P6_3/mmc. That structure has a formation energy of −0.021 eV per atom and 10.6 Å³ per atom, and is listed with 8 atoms in its primitive cell. On its own mesh of k-points, that structure's gap is zero in r²SCAN."]}, "run_times": {"relaxation_and_ground_state": ["The learned potential PET-OMat, first guess at the structure, which DFT may not use (4 atoms): 9 s on 4 vCPUs (AMD EPYC).", "r²SCAN single point, 7 runs (4 atoms): from 7 s (256 k-points, spin-polarised) to 14 s (1,024 k-points, spin-polarised, light settings) on 4 vCPUs (AMD EPYC), summing to 69 s.", "r²SCAN single point, 6 runs (spin-polarised): from 8 s (8 atoms, 512 k-points, light settings) to 30 s (16 atoms, 500 k-points) on 16 vCPUs (AMD EPYC), summing to 83 s.", "r²SCAN relaxation, 2 runs (4 atoms, 1,024 k-points, spin-polarised): 19 s (5 steps) and 35 s (6 steps) on 4 vCPUs (AMD EPYC).", "r²SCAN relaxation, 4 runs (spin-polarised): from 18 s (8 atoms, 468 k-points, 6 steps) to 32 s (16 atoms, 240 k-points, 6 steps) on 16 vCPUs, summing to 1.8 min.", "r²SCAN single point with band energies (4 atoms, 5,488 k-points, bands at 525 k-points, spin-polarised): 16 s on 16 vCPUs (AMD EPYC).", "Together these used 63 vCPU-minutes."]}}